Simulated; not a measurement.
{"formula": "Li4RhZrO6", "space_group": "C2", "property": "effective masses", "method": {"name": "r²SCAN without spin–orbit coupling or phonons, as the bare bands' conductivity masses, averaged over each edge's carriers at 300 K", "program": "The DFT code and BoltzTraP2 26.3.1"}, "notes": ["A carrier's mass is the harmonic mean over directions.", "The distance to the next band is the least at one k-point, among the states within 0.1 eV of the edge.", "The masses are averaged over magnetic domains.", "A density-of-states mass is that of one band with both spins which would hold as many carriers.", "The moments are held in their order, which a real crystal may have lost at 300 K. Another order, even of nearly the same energy, can halve or double a heavy mass.", "Coordinates of k are in the reciprocal axes of the conventional cell.", "The remaining notes are on the crystal's structure and ground state.", "r²SCAN can choose the wrong magnetic order, or give one to a crystal that really has none."], "caution": "Some of these results are doubtful; see the notes after them.", "values": {"electron_mass_mₑ": 10, "electron_masses_by_direction_mₑ": {"at 8° from [101]": 7.5, "along b": 10, "at 8° from [10−1]": 15}, "electron_density_of_states_mass_mₑ": 9.5, "effective_density_of_conduction_states_at_300_K_per_cm3": 7.4e+20, "conduction_bottom_at": "near k = (0.24, 0.8, 0.27)", "distance_to_the_next_conduction_band_of_its_spin_eV": 2.34, "distance_to_the_conduction_bottom_of_the_other_spin_eV": 2.05, "hole_mass_mₑ": 4.9, "hole_masses_by_direction_mₑ": {"along b": 3.5, "at 8° from a": 4.6, "at 8° from the normal to the ab plane": 9.0}, "hole_density_of_states_mass_mₑ": 4.1, "effective_density_of_valence_states_at_300_K_per_cm3": 2.1e+20, "valence_top_at": "zone-boundary point k = (0.5, 0.5, 0)", "distance_to_the_next_valence_band_of_its_spin_eV": 0.13, "distance_to_the_valence_top_of_the_other_spin_eV": 0.21}, "structure": {"cell": {"a": 5.175, "b": 8.994, "c": 5.169, "beta": 108.62}, "sites": [["Li", "2a", 0, 0, 0], ["Li", "2a", 0, 0.3129, 0], ["Li", "2a", 0, 0.6856, 0], ["Li", "2b", 0, 0.1617, 0.5], ["Rh", "2b", 0, 0.8282, 0.5], ["Zr", "2b", 0, 0.4989, 0.5], ["O", "4c", 0.235, 0.6673, 0.744], ["O", "4c", 0.2417, 0.8319, 0.2666], ["O", "4c", 0.2401, 0.9861, 0.7359]], "relaxed_in": "r²SCAN", "starting_structure": "a calculated one from the Open Quantum Materials Database"}, "ground_state": {"method": "r²SCAN", "program": "dft", "energy_above_hull_meV_per_atom": 29, "magnetic_order": "ferromagnetic", "kind_of_order_is_decided_in_this_method": false}, "notes_on_the_results": {"notes": ["The gap of these bands, 0.30 eV, is well under HSE06's, 1.76, but HSE06 can overstate the gaps of such compounds, so either may be the nearer.", "The real crystal may be a metal, without these band edges.", "The remaining notes are on the crystal's structure and ground state.", "The magnetic order is undecided, since an order that lay near or below parallel spins in rougher runs has no final run on this structure.", "A distortion to a lower symmetry strains the crystal by up to 0.3% and shifts atoms by up to 0.05 Å, which is averaged out in the structure that is given.", "Without a U, the gap in r²SCAN of a compound with moments on an open d shell can be several times too narrow.", "The ground state leaves out spin–orbit coupling, which is strong on Rh, and can change or remove the moments, and with them the order and any gap."], "on_the_method": {"known_error": "We have no test on magnets or on bands as narrow as its electrons' and holes', whose masses depend strongly on the functional, and whose real carriers often hop as small polarons."}}, "run_times": {"this_property": ["r²SCAN single point with band energies, 5 runs (12 atoms, 7×7×7 k-mesh, spin-polarised): from 27 s (bands at 1 k-point) to 41 s (bands at 320 k-points) on 16 vCPUs (Intel Xeon), summing to 2.8 min.", "BoltzTraP2, band interpolation and Boltzmann transport (12 atoms, 5 bands, 503 irreducible k-points): 6 s on 4 vCPUs (Intel Xeon).", "Together these used 46 vCPU-minutes."]}}